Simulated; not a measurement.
{"series": "Core levels after adsorption of ZrCp(NMe2)3 on hydroxylated amorphous oxides", "what_changes": "the oxide", "about": "These values are gathered from the members' own records, and the series may have further members that aren't given here. A pair of members is compared in the methods that have both. The methods disagree on it if two put it in opposite orders, each by more than any stated margin, and it's otherwise too close to tell if one is within that margin. Signs are counted likewise. A percentage is null where the mean size is within the margin. Agreement between methods doesn't show that they're right.", "quantities": [{"quantity": "Zr 3d5/2 binding energy from the clean face's vacuum level, in eV", "methods_and_checks": ["Plane-wave PAW DFT in VASP 6.6.1, as the difference of total energies with and without a core hole, corrected on a surface for the hole's periodic images. Each functional takes the same structure, which r²SCAN+rVV10 in our DFT code relaxed, mostly from a learned potential's proposal. Each element's binding energies are tied to one measured line, so the functionals' agreement on their size shows little, and it's their changes between members that test them. The runs have a frozen core, and on our test molecules r²SCAN's 2p shifts of Al, Si, P and S were on average 6 to 7% larger than all-electron PySCF's, by up to 0.6 eV, and some metals' were off by as large a share or more. A small shift whose initial- and final-state parts nearly cancel can be off by a larger one. A member with unlike atoms of an element gives the sort that its note names. Unless the quantity names an element, that atom can be of another element from one member to the next, as the one that binds comes first. Outside metals each face has its own zero, its vacuum level, so a change of binding energy between faces includes that of their potentials, and spectra wouldn't show it as it stands. Members can differ in their site and coverage, and their own records have the known errors."], "members": [{"member": "amorphous Al₂O₃ with 7.2 OH per nm²", "note": "3d5/2 of Zr in ZrCp(NMe2)3, bonded to 3 N and 5 C; its sort is unchecked against measurements", "r²SCAN": 186.37, "HSE06": 186.32, "PBEsol": 186.07}, {"member": "amorphous SiO₂ with 4.1 OH per nm²", "note": "3d5/2 of Zr in ZrCp(NMe2)3 (which has no bond to the surface), bonded to 3 N and 5 C; its sort is unchecked against measurements", "r²SCAN": 186.33, "HSE06": 186.27, "PBEsol": 186.02}, {"member": "amorphous InGaZnO₄ with 6.9 OH per nm²", "note": "3d5/2 of Zr in ZrCp(NMe2)3, bonded to 3 N and 5 C, and to O of the surface; its sort is unchecked against measurements", "r²SCAN": 185.91, "HSE06": 185.88, "PBEsol": 185.54}, {"member": "amorphous HfO₂ with 6.7 OH per nm²", "note": "3d5/2 of Zr in ZrCp(NMe2)3, bonded to 3 N and 5 C, and to O of the surface; its sort is unchecked against measurements", "r²SCAN": 185.3, "HSE06": 185.29, "PBEsol": 184.96}], "agreement": {"margin": 0.1, "all methods": {"on_each_member's_sign": {"agree": 4, "disagree": 0}, "on_each_pair's_order": {"agree": 5, "disagree": 0, "too_close_to_tell": 1}}, "HSE06 against r²SCAN": {"on_each_member's_sign": {"agree": 4, "disagree": 0}, "on_each_pair's_order": {"agree": 5, "disagree": 0, "too_close_to_tell": 1}, "mean_difference": -0.0375, "mean_absolute_difference_as_percent_of_the_mean_size": 0.0, "mean_absolute_difference_in_changes_between_members_as_percent_of_their_mean_size": 4.7}, "PBEsol against r²SCAN": {"on_each_member's_sign": {"agree": 4, "disagree": 0}, "on_each_pair's_order": {"agree": 5, "disagree": 0, "too_close_to_tell": 1}, "mean_difference": -0.33, "mean_absolute_difference_as_percent_of_the_mean_size": 0.2, "mean_absolute_difference_in_changes_between_members_as_percent_of_their_mean_size": 6.6}}}, {"quantity": "shift from free ZrCp(NMe2)3's Zr bonded to 3 N and 5 C, in eV", "methods_and_checks": ["Plane-wave PAW DFT in VASP 6.6.1, as the difference of total energies with and without a core hole, corrected on a surface for the hole's periodic images. Each functional takes the same structure, which r²SCAN+rVV10 in our DFT code relaxed, mostly from a learned potential's proposal. Each element's binding energies are tied to one measured line, so the functionals' agreement on their size shows little, and it's their changes between members that test them. The runs have a frozen core, and on our test molecules r²SCAN's 2p shifts of Al, Si, P and S were on average 6 to 7% larger than all-electron PySCF's, by up to 0.6 eV, and some metals' were off by as large a share or more. A small shift whose initial- and final-state parts nearly cancel can be off by a larger one. A member with unlike atoms of an element gives the sort that its note names. Unless the quantity names an element, that atom can be of another element from one member to the next, as the one that binds comes first. Outside metals each face has its own zero, its vacuum level, so a change of binding energy between faces includes that of their potentials, and spectra wouldn't show it as it stands. Members can differ in their site and coverage, and their own records have the known errors."], "members": [{"member": "amorphous Al₂O₃ with 7.2 OH per nm²", "note": "3d5/2 of Zr in ZrCp(NMe2)3, bonded to 3 N and 5 C; counted from free ZrCp(NMe2)3's Zr bonded to 3 N and 5 C; its sort is unchecked against measurements", "r²SCAN": 0.91, "HSE06": 0.93, "PBEsol": 0.89}, {"member": "amorphous SiO₂ with 4.1 OH per nm²", "note": "3d5/2 of Zr in ZrCp(NMe2)3 (which has no bond to the surface), bonded to 3 N and 5 C; counted from free ZrCp(NMe2)3's Zr bonded to 3 N and 5 C; its sort is unchecked against measurements", "r²SCAN": 0.87, "HSE06": 0.87, "PBEsol": 0.83}, {"member": "amorphous InGaZnO₄ with 6.9 OH per nm²", "note": "3d5/2 of Zr in ZrCp(NMe2)3, bonded to 3 N and 5 C, and to O of the surface; counted from free ZrCp(NMe2)3's Zr bonded to 3 N and 5 C; its sort is unchecked against measurements", "r²SCAN": 0.45, "HSE06": 0.49, "PBEsol": 0.35}, {"member": "amorphous HfO₂ with 6.7 OH per nm²", "note": "3d5/2 of Zr in ZrCp(NMe2)3, bonded to 3 N and 5 C, and to O of the surface; counted from free ZrCp(NMe2)3's Zr bonded to 3 N and 5 C; its sort is unchecked against measurements", "r²SCAN": -0.16, "HSE06": -0.1}]}, {"quantity": "N 1s binding energy from the clean face's vacuum level, in eV", "methods_and_checks": ["Plane-wave PAW DFT in VASP 6.6.1, as the difference of total energies with and without a core hole, corrected on a surface for the hole's periodic images. Each functional takes the same structure, which r²SCAN+rVV10 in our DFT code relaxed, mostly from a learned potential's proposal. Each element's binding energies are tied to one measured line, so the functionals' agreement on their size shows little, and it's their changes between members that test them. The runs have a frozen core, and on our test molecules r²SCAN's 2p shifts of Al, Si, P and S were on average 6 to 7% larger than all-electron PySCF's, by up to 0.6 eV, and some metals' were off by as large a share or more. A small shift whose initial- and final-state parts nearly cancel can be off by a larger one. A member with unlike atoms of an element gives the sort that its note names. Unless the quantity names an element, that atom can be of another element from one member to the next, as the one that binds comes first. Outside metals each face has its own zero, its vacuum level, so a change of binding energy between faces includes that of their potentials, and spectra wouldn't show it as it stands. Members can differ in their site and coverage, and their own records have the known errors."], "members": [{"member": "amorphous Al₂O₃ with 7.2 OH per nm²", "note": "1s of N in ZrCp(NMe2)3, bonded to 2 C and Zr, and to Al of the surface; its sort is unchecked against measurements", "r²SCAN": 403.57, "HSE06": 403.68, "PBEsol": 403.69}, {"member": "amorphous SiO₂ with 4.1 OH per nm²", "note": "1s of N in ZrCp(NMe2)3 (which has no bond to the surface), bonded to 2 C and Zr; its sort is unchecked against measurements", "r²SCAN": 403.46, "HSE06": 403.46, "PBEsol": 403.6}, {"member": "amorphous InGaZnO₄ with 6.9 OH per nm²", "note": "1s of N in ZrCp(NMe2)3, bonded to 2 C and Zr, and to Ga of the surface; its sort is unchecked against measurements", "r²SCAN": 403.23, "HSE06": 403.34, "PBEsol": 403.36}, {"member": "amorphous HfO₂ with 6.7 OH per nm²", "note": "1s of N in ZrCp(NMe2)3, bonded to 2 C and Zr, and to Hf of the surface; its sort is unchecked against measurements", "r²SCAN": 402.56, "HSE06": 402.67, "PBEsol": 402.69}], "agreement": {"margin": 0.1, "all methods": {"on_each_member's_sign": {"agree": 4, "disagree": 0}, "on_each_pair's_order": {"agree": 5, "disagree": 0, "too_close_to_tell": 1}}, "HSE06 against r²SCAN": {"on_each_member's_sign": {"agree": 4, "disagree": 0}, "on_each_pair's_order": {"agree": 6, "disagree": 0}, "mean_difference": 0.0825, "mean_absolute_difference_as_percent_of_the_mean_size": 0.0, "mean_absolute_difference_in_changes_between_members_as_percent_of_their_mean_size": 10.1}, "PBEsol against r²SCAN": {"on_each_member's_sign": {"agree": 4, "disagree": 0}, "on_each_pair's_order": {"agree": 5, "disagree": 0, "too_close_to_tell": 1}, "mean_difference": 0.13, "mean_absolute_difference_as_percent_of_the_mean_size": 0.0, "mean_absolute_difference_in_changes_between_members_as_percent_of_their_mean_size": 1.8}}}, {"quantity": "shift from free ZrCp(NMe2)3's N bonded to 2 C and Zr, in eV", "methods_and_checks": ["Plane-wave PAW DFT in VASP 6.6.1, as the difference of total energies with and without a core hole, corrected on a surface for the hole's periodic images. Each functional takes the same structure, which r²SCAN+rVV10 in our DFT code relaxed, mostly from a learned potential's proposal. Each element's binding energies are tied to one measured line, so the functionals' agreement on their size shows little, and it's their changes between members that test them. The runs have a frozen core, and on our test molecules r²SCAN's 2p shifts of Al, Si, P and S were on average 6 to 7% larger than all-electron PySCF's, by up to 0.6 eV, and some metals' were off by as large a share or more. A small shift whose initial- and final-state parts nearly cancel can be off by a larger one. A member with unlike atoms of an element gives the sort that its note names. Unless the quantity names an element, that atom can be of another element from one member to the next, as the one that binds comes first. Outside metals each face has its own zero, its vacuum level, so a change of binding energy between faces includes that of their potentials, and spectra wouldn't show it as it stands. Members can differ in their site and coverage, and their own records have the known errors."], "members": [{"member": "amorphous Al₂O₃ with 7.2 OH per nm²", "note": "1s of N in ZrCp(NMe2)3, bonded to 2 C and Zr, and to Al of the surface; counted from free ZrCp(NMe2)3's N bonded to 2 C and Zr (the mean of 3 such atoms, at 402.79 eV in r²SCAN, which lie from 402.59 to 402.92); its sort is unchecked against measurements", "r²SCAN": 0.78, "HSE06": 0.87, "PBEsol": 0.7}, {"member": "amorphous SiO₂ with 4.1 OH per nm²", "note": "1s of N in ZrCp(NMe2)3 (which has no bond to the surface), bonded to 2 C and Zr; counted from free ZrCp(NMe2)3's N bonded to 2 C and Zr (the mean of 3 such atoms, at 402.79 eV in r²SCAN, which lie from 402.59 to 402.92); its sort is unchecked against measurements", "r²SCAN": 0.66, "HSE06": 0.65, "PBEsol": 0.61}, {"member": "amorphous InGaZnO₄ with 6.9 OH per nm²", "note": "1s of N in ZrCp(NMe2)3, bonded to 2 C and Zr, and to Ga of the surface; counted from free ZrCp(NMe2)3's N bonded to 2 C and Zr (the mean of 3 such atoms, at 402.79 eV in r²SCAN, which lie from 402.59 to 402.92); its sort is unchecked against measurements", "HSE06": 0.53, "PBEsol": 0.37}, {"member": "amorphous HfO₂ with 6.7 OH per nm²", "note": "1s of N in ZrCp(NMe2)3, bonded to 2 C and Zr, and to Hf of the surface; counted from free ZrCp(NMe2)3's N bonded to 2 C and Zr (the mean of 3 such atoms, at 402.79 eV in r²SCAN, which lie from 402.59 to 402.92); its sort is unchecked against measurements", "HSE06": -0.14, "PBEsol": -0.3}]}, {"quantity": "C 1s binding energy from the clean face's vacuum level, in eV", "methods_and_checks": ["Plane-wave PAW DFT in VASP 6.6.1, as the difference of total energies with and without a core hole, corrected on a surface for the hole's periodic images. Each functional takes the same structure, which r²SCAN+rVV10 in our DFT code relaxed, mostly from a learned potential's proposal. Each element's binding energies are tied to one measured line, so the functionals' agreement on their size shows little, and it's their changes between members that test them. The runs have a frozen core, and on our test molecules r²SCAN's 2p shifts of Al, Si, P and S were on average 6 to 7% larger than all-electron PySCF's, by up to 0.6 eV, and some metals' were off by as large a share or more. A small shift whose initial- and final-state parts nearly cancel can be off by a larger one. A member with unlike atoms of an element gives the sort that its note names. Unless the quantity names an element, that atom can be of another element from one member to the next, as the one that binds comes first. Outside metals each face has its own zero, its vacuum level, so a change of binding energy between faces includes that of their potentials, and spectra wouldn't show it as it stands. Members can differ in their site and coverage, and their own records have the known errors."], "members": [{"member": "amorphous Al₂O₃ with 7.2 OH per nm²", "note": "1s of C in ZrCp(NMe2)3, bonded to 3 H and N; its sort is unchecked against measurements", "r²SCAN": 290.83, "HSE06": 290.85, "PBEsol": 290.79}, {"member": "amorphous SiO₂ with 4.1 OH per nm²", "note": "1s of C in ZrCp(NMe2)3 (which has no bond to the surface), bonded to 3 H and N; its sort is unchecked against measurements", "r²SCAN": 291.33, "HSE06": 291.34, "PBEsol": 291.27}, {"member": "amorphous InGaZnO₄ with 6.9 OH per nm²", "note": "1s of C in ZrCp(NMe2)3, bonded to 3 H and N; its sort is unchecked against measurements", "r²SCAN": 290.51, "HSE06": 290.53, "PBEsol": 290.45}, {"member": "amorphous HfO₂ with 6.7 OH per nm²", "note": "1s of C in ZrCp(NMe2)3, bonded to 3 H and N; its sort is unchecked against measurements", "r²SCAN": 290.04, "HSE06": 290.07, "PBEsol": 290.0}], "agreement": {"margin": 0.1, "all methods": {"on_each_member's_sign": {"agree": 4, "disagree": 0}, "on_each_pair's_order": {"agree": 6, "disagree": 0}}, "HSE06 against r²SCAN": {"on_each_member's_sign": {"agree": 4, "disagree": 0}, "on_each_pair's_order": {"agree": 6, "disagree": 0}, "mean_difference": 0.02, "mean_absolute_difference_as_percent_of_the_mean_size": 0.0, "mean_absolute_difference_in_changes_between_members_as_percent_of_their_mean_size": 1.4}, "PBEsol against r²SCAN": {"on_each_member's_sign": {"agree": 4, "disagree": 0}, "on_each_pair's_order": {"agree": 6, "disagree": 0}, "mean_difference": -0.05, "mean_absolute_difference_as_percent_of_the_mean_size": 0.0, "mean_absolute_difference_in_changes_between_members_as_percent_of_their_mean_size": 1.9}}}, {"quantity": "shift from free ZrCp(NMe2)3's C bonded to 3 H and N, in eV", "methods_and_checks": ["Plane-wave PAW DFT in VASP 6.6.1, as the difference of total energies with and without a core hole, corrected on a surface for the hole's periodic images. Each functional takes the same structure, which r²SCAN+rVV10 in our DFT code relaxed, mostly from a learned potential's proposal. Each element's binding energies are tied to one measured line, so the functionals' agreement on their size shows little, and it's their changes between members that test them. The runs have a frozen core, and on our test molecules r²SCAN's 2p shifts of Al, Si, P and S were on average 6 to 7% larger than all-electron PySCF's, by up to 0.6 eV, and some metals' were off by as large a share or more. A small shift whose initial- and final-state parts nearly cancel can be off by a larger one. A member with unlike atoms of an element gives the sort that its note names. Unless the quantity names an element, that atom can be of another element from one member to the next, as the one that binds comes first. Outside metals each face has its own zero, its vacuum level, so a change of binding energy between faces includes that of their potentials, and spectra wouldn't show it as it stands. Members can differ in their site and coverage, and their own records have the known errors."], "members": [{"member": "amorphous Al₂O₃ with 7.2 OH per nm²", "note": "1s of C in ZrCp(NMe2)3, bonded to 3 H and N; counted from free ZrCp(NMe2)3's C bonded to 3 H and N; its sort is unchecked against measurements", "r²SCAN": 0.02, "HSE06": 0.04, "PBEsol": -0.01}, {"member": "amorphous SiO₂ with 4.1 OH per nm²", "note": "1s of C in ZrCp(NMe2)3 (which has no bond to the surface), bonded to 3 H and N; counted from free ZrCp(NMe2)3's C bonded to 3 H and N; its sort is unchecked against measurements", "r²SCAN": 0.52, "HSE06": 0.54, "PBEsol": 0.47}, {"member": "amorphous InGaZnO₄ with 6.9 OH per nm²", "note": "1s of C in ZrCp(NMe2)3, bonded to 3 H and N; counted from free ZrCp(NMe2)3's C bonded to 3 H and N; its sort is unchecked against measurements", "r²SCAN": -0.3, "HSE06": -0.27, "PBEsol": -0.35}, {"member": "amorphous HfO₂ with 6.7 OH per nm²", "note": "1s of C in ZrCp(NMe2)3, bonded to 3 H and N; counted from free ZrCp(NMe2)3's C bonded to 3 H and N; its sort is unchecked against measurements", "r²SCAN": -0.77, "HSE06": -0.73, "PBEsol": -0.8}], "agreement": {"margin": 0.1, "all methods": {"on_each_member's_sign": {"agree": 3, "disagree": 0, "too_close_to_tell": 1}, "on_each_pair's_order": {"agree": 6, "disagree": 0}}, "HSE06 against r²SCAN": {"on_each_member's_sign": {"agree": 3, "disagree": 0, "too_close_to_tell": 1}, "on_each_pair's_order": {"agree": 6, "disagree": 0}, "mean_difference": 0.0275, "mean_absolute_difference_as_percent_of_the_mean_size": 6.8, "mean_absolute_difference_in_changes_between_members_as_percent_of_their_mean_size": 1.7}, "PBEsol against r²SCAN": {"on_each_member's_sign": {"agree": 3, "disagree": 0, "too_close_to_tell": 1}, "on_each_pair's_order": {"agree": 6, "disagree": 0}, "mean_difference": -0.04, "mean_absolute_difference_as_percent_of_the_mean_size": 9.9, "mean_absolute_difference_in_changes_between_members_as_percent_of_their_mean_size": 1.9}}}, {"quantity": "shift from free ZrCp(NMe2)3's C bonded to H, 2 C and Zr, in eV", "methods_and_checks": ["Plane-wave PAW DFT in VASP 6.6.1, as the difference of total energies with and without a core hole, corrected on a surface for the hole's periodic images. Each functional takes the same structure, which r²SCAN+rVV10 in our DFT code relaxed, mostly from a learned potential's proposal. Each element's binding energies are tied to one measured line, so the functionals' agreement on their size shows little, and it's their changes between members that test them. The runs have a frozen core, and on our test molecules r²SCAN's 2p shifts of Al, Si, P and S were on average 6 to 7% larger than all-electron PySCF's, by up to 0.6 eV, and some metals' were off by as large a share or more. A small shift whose initial- and final-state parts nearly cancel can be off by a larger one. A member with unlike atoms of an element gives the sort that its note names. Unless the quantity names an element, that atom can be of another element from one member to the next, as the one that binds comes first. Outside metals each face has its own zero, its vacuum level, so a change of binding energy between faces includes that of their potentials, and spectra wouldn't show it as it stands. Members can differ in their site and coverage, and their own records have the known errors."], "members": [{"member": "amorphous Al₂O₃ with 7.2 OH per nm²", "note": "1s of C in ZrCp(NMe2)3, bonded to H, 2 C and Zr; counted from free ZrCp(NMe2)3's C bonded to H, 2 C and Zr; its sort is unchecked against measurements", "r²SCAN": 0.41, "HSE06": 0.43, "PBEsol": 0.4}, {"member": "amorphous SiO₂ with 4.1 OH per nm²", "note": "1s of C in ZrCp(NMe2)3 (which has no bond to the surface), bonded to H, 2 C and Zr; counted from free ZrCp(NMe2)3's C bonded to H, 2 C and Zr; its sort is unchecked against measurements", "r²SCAN": 0.67, "HSE06": 0.69, "PBEsol": 0.64}, {"member": "amorphous InGaZnO₄ with 6.9 OH per nm²", "note": "1s of C in ZrCp(NMe2)3, bonded to H, 2 C and Zr; counted from free ZrCp(NMe2)3's C bonded to H, 2 C and Zr; its sort is unchecked against measurements", "r²SCAN": -0.26, "HSE06": -0.24, "PBEsol": -0.33}, {"member": "amorphous HfO₂ with 6.7 OH per nm²", "note": "1s of C in ZrCp(NMe2)3, bonded to H, 2 C and Zr; counted from free ZrCp(NMe2)3's C bonded to H, 2 C and Zr; its sort is unchecked against measurements", "r²SCAN": -0.5, "HSE06": -0.48, "PBEsol": -0.54}], "agreement": {"margin": 0.1, "all methods": {"on_each_member's_sign": {"agree": 4, "disagree": 0}, "on_each_pair's_order": {"agree": 6, "disagree": 0}}, "HSE06 against r²SCAN": {"on_each_member's_sign": {"agree": 4, "disagree": 0}, "on_each_pair's_order": {"agree": 6, "disagree": 0}, "mean_difference": 0.02, "mean_absolute_difference_as_percent_of_the_mean_size": 4.3, "mean_absolute_difference_in_changes_between_members_as_percent_of_their_mean_size": 0.0}, "PBEsol against r²SCAN": {"on_each_member's_sign": {"agree": 4, "disagree": 0}, "on_each_pair's_order": {"agree": 6, "disagree": 0}, "mean_difference": -0.0375, "mean_absolute_difference_as_percent_of_the_mean_size": 8.2, "mean_absolute_difference_in_changes_between_members_as_percent_of_their_mean_size": 4.5}}}, {"quantity": "shift from the substrate's own line, of a surface atom that the species has changed, in eV", "methods_and_checks": ["Plane-wave PAW DFT in VASP 6.6.1, as the difference of total energies with and without a core hole, corrected on a surface for the hole's periodic images. Each functional takes the same structure, which r²SCAN+rVV10 in our DFT code relaxed, mostly from a learned potential's proposal. Each element's binding energies are tied to one measured line, so the functionals' agreement on their size shows little, and it's their changes between members that test them. The runs have a frozen core, and on our test molecules r²SCAN's 2p shifts of Al, Si, P and S were on average 6 to 7% larger than all-electron PySCF's, by up to 0.6 eV, and some metals' were off by as large a share or more. A small shift whose initial- and final-state parts nearly cancel can be off by a larger one. A member with unlike atoms of an element gives the sort that its note names. Unless the quantity names an element, that atom can be of another element from one member to the next, as the one that binds comes first. Outside metals each face has its own zero, its vacuum level, so a change of binding energy between faces includes that of their potentials, and spectra wouldn't show it as it stands. Members can differ in their site and coverage, and their own records have the known errors."], "members": [{"member": "amorphous Al₂O₃ with 7.2 OH per nm²", "note": "2p3/2 of surface Al bonded to 4 O, and to N of the species; its sort is unchecked against measurements", "r²SCAN": 0.3, "HSE06": 0.31, "PBEsol": 0.27}, {"member": "amorphous InGaZnO₄ with 6.9 OH per nm²", "note": "1s of surface O bonded to H and Ga, and to Zr of the species; its sort is unchecked against measurements", "r²SCAN": 1.89, "HSE06": 1.9, "PBEsol": 1.71}, {"member": "amorphous HfO₂ with 6.7 OH per nm²", "note": "4f7/2 of surface Hf bonded to 6 O, and to N of the species; its sort is unchecked against measurements", "r²SCAN": 0.56, "HSE06": 0.62, "PBEsol": 0.49}], "agreement": {"margin": 0.1, "all methods": {"on_each_member's_sign": {"agree": 3, "disagree": 0}, "on_each_pair's_order": {"agree": 3, "disagree": 0}}, "HSE06 against r²SCAN": {"on_each_member's_sign": {"agree": 3, "disagree": 0}, "on_each_pair's_order": {"agree": 3, "disagree": 0}, "mean_difference": 0.0267, "mean_absolute_difference_as_percent_of_the_mean_size": 2.9, "mean_absolute_difference_in_changes_between_members_as_percent_of_their_mean_size": 3.1}, "PBEsol against r²SCAN": {"on_each_member's_sign": {"agree": 3, "disagree": 0}, "on_each_pair's_order": {"agree": 3, "disagree": 0}, "mean_difference": -0.0933, "mean_absolute_difference_as_percent_of_the_mean_size": 10.2, "mean_absolute_difference_in_changes_between_members_as_percent_of_their_mean_size": 9.4}}}]}